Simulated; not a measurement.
{"formula": "Na3Fe(PO4)2", "space_group": "C2/c", "property": "orbital make-up of the electronic states", "method": {"name": "r²SCAN+U (U = 2.5 eV on Fe), with Löwdin's projections of the states", "program": "our DFT code", "known_error": "In our tests on eleven compounds of Cr to Ni, VASP's U, which acts on other orbitals than our DFT code's, gave the d states 1 to 9 points more of the valence edge, in one made the lowest empty state another band's, and moved the d states' centre up by up to 0.4 eV and the anion's p down by up to 0.6 in the five where those were compared, while another choice of orbitals often changes a share by 10 to 60% of itself."}, "notes": ["Our DFT code projects the states on free atoms' orbitals, made orthogonal by Löwdin's method, and our own script averages over energy, so counts and shares are approximate.", "A shell's centre is the mean energy of the middle 80% of its filled states, over all its element's atoms, and its marks are the means around their 10% and 90% points. Its count includes its share of the bonds, so a formally empty shell has one too.", "What a shell has below the lowest energy that is counted, as in the 2s bands of N, O and F, is left out, so its count can be short.", "Energies are from the valence-band top, and states are counted down to −12 eV. A shell may have gaps between its marks, so its centre is a mean and needn't be a level. Weight in a distant band can pull a mark far out, and the centre too.", "The U lowers the filled states of the shell that it acts on and raises the empty ones, so these figures depend on its size.", "The shares of the highest filled and the lowest empty state are means over any states that are degenerate with them. Those within 0.3 eV can differ, since a flatter band nearby can outweigh that state.", "The rest of the states lies in shells that aren't named, such as most elements' outer s, or in no orbital, as between the atoms. Most metals' empty p shells aren't projected on, so their neighbours' counts and shares take in part of that weight.", "The remaining notes are on the crystal's structure and ground state.", "In our tests on oxides, the gap in r²SCAN with a U missed measured ones by 0.5 eV on average, and was about as often too wide as too narrow.", "r²SCAN+U can choose the wrong magnetic order, or give one to a crystal that really has none."], "values": {"filled_shells": {"Fe 3d": {"electrons_per_atom": 5.6, "centre_eV": -5.76, "lower_mark_eV": -7.7, "upper_mark_eV": -1.9}, "P 3p": {"electrons_per_atom": 1.1, "centre_eV": -4.78, "lower_mark_eV": -6.4, "upper_mark_eV": -2.5}, "O 2p": {"electrons_per_atom": 5.1, "centre_eV": -2.55, "lower_mark_eV": -6.2, "upper_mark_eV": -0.4}}, "shares_within_0.3_eV_of_the_valence_band_top_percent": {"O 2p": 95, "Fe 3d": 3, "the rest": 2}, "shares_within_0.3_eV_of_the_conduction_band_bottom_percent": {"Fe 3d": 90, "O 2p": 9, "P 3p": 1, "the rest": 1}, "shares_of_the_highest_filled_state_percent": {"O 2p": 94, "Fe 3d": 4, "the rest": 1}, "shares_of_the_lowest_empty_state_percent": {"Fe 3d": 91, "O 2p": 7, "P 3p": 1, "the rest": 1}}, "structure": {"cell": {"a": 9.087, "b": 5.032, "c": 13.806, "beta": 91.54}, "sites": [["Na", "4e", 0, 0.0514, 0.25], ["Na", "8f", 0.1694, 0.4554, 0.633], ["Fe", "4a", 0, 0, 0], ["P", "8f", 0.1692, 0.4782, 0.8865], ["O", "8f", 0.0759, 0.2185, 0.8839], ["O", "8f", 0.1105, 0.3298, 0.4634], ["O", "8f", 0.1669, 0.3851, 0.2888], ["O", "8f", 0.1698, 0.1029, 0.0858]], "relaxed_in": "r²SCAN+U (U = 2.5 eV on Fe)", "starting_structure": "a calculated one from the Materials Project"}, "ground_state": {"method": "r²SCAN+U", "program": "our DFT code", "energy_above_hull_meV_per_atom": 0, "magnetic_order": "antiferromagnetic"}, "run_times": {"this_property": ["Our DFT code, r²SCAN+U single point with density of states (56 atoms, 45 k-points, 264-point k-mesh for the density of states, spin-polarised): 2.9 min on 16 vCPUs (AMD EPYC)."]}}